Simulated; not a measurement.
{"formula": "Cm2SeF4", "space_group": "R-3m", "property": "refractive index and optical absorption", "method": {"name": "r²SCAN by independent particles, moved to HSE06's gap, without excitons, local fields, phonons or spin–orbit coupling", "program": "dft", "known_error": "We have no test on magnets, and in our tests on 54 other crystals with direct gaps over 1.2 eV, it missed the refractive index measured below the gap by 3% on average."}, "notes": ["In a magnet one shift for all transitions is crude, and those within an ion's own shell, which colour many such crystals, are missing. If p, d or f levels of Cm form a band edge, spin–orbit coupling mixes them, which can brighten a weak or forbidden transition, though not one that parity forbids. r²SCAN misplaces the f levels of Cm, so the transitions from or to them are unreliable.", "Spin–orbit coupling, which is left out, narrows the band gap by an estimated 0.36 eV, and may move the onsets by as much.", "The onsets share the error of HSE06's gap. We have no test on such magnets, and in our tests on four magnetic dioxides of actinides HSE06 missed the measured gap by 0.3 eV on average.", "The remaining notes are on the crystal's structure and ground state.", "Nearly all the compounds of Cm from which the hull is built are copies of like elements' compounds, so a missing competing phase is likelier than usual.", "The gap of a halide in r²SCAN is typically 25 to 35% too narrow, by our tests.", "With spin–orbit coupling a gap in r²SCAN is usually too narrow, so it needn't be nearer the real one than the gap without.", "r²SCAN can choose the wrong magnetic order, or give one to a crystal that really has none."], "structure": {"cell": {"a": 4.089, "c": 22.729}, "sites": [["Cm", "6c", 0, 0, 0.2434], ["Se", "3a", 0, 0, 0], ["F", "6c", 0, 0, 0.1397], ["F", "6c", 0, 0, 0.4317]], "relaxed_in": "r²SCAN", "starting_structure": "a calculated one, made by putting other elements into a structure from the Materials Project or the Crystallography Open Database, with its cell estimated from like compounds, by learned potentials and a fit to DFT's volumes"}, "values": {"refractive_index_at_long_wavelengths": 2.05, "electronic_permittivity": 4.22, "refractive_index_at_589_nm": 2.1, "refractive_index_at_589_nm_by_polarisation": {"across c": 2.1, "along c": 2.11}, "birefringence_at_long_wavelengths": 0.006, "birefringence_at_589_nm": 0.005, "abbe_number": 29, "onset_of_direct_absorption_at_1_per_μm_eV": 4.39, "onset_above_band_gap_eV": 0.0, "onset_of_direct_absorption_at_10_per_μm_eV": 4.51, "direct_absorption_at_589_nm_per_μm": 0, "efficiency_of_an_ideal_solar_cell_0.5_μm_thick_by_direct_absorption_percent": 0.0}, "ground_state": {"method": "r²SCAN", "program": "dft", "energy_above_hull_meV_per_atom": 0, "magnetic_order": "antiferromagnetic"}, "notes_on_the_results": {"notes": ["Every transition is moved up by 1.24 eV, which makes the least direct gap 4.39 eV, as in HSE06. That is also its band gap, to within 0.02 eV.", "The transition across r²SCAN's least direct gap is weak: its Kane energy 2|p|²/m is 0.37 eV, as a mean over polarisations (0.52 across c and 0.06 along c). Several states lie at each end, and the Kane energy is summed over those at one end. The first transition at that point whose mean Kane energy is 1 eV or more lies 0.12 eV higher.", "The polarisations' onsets lie close together: their spread, from where one reaches 1 per μm to where all do, is 0.03 eV.", "Up to 11 eV, the mean ε₂, smoothed by 0.1 eV, has peaks of 2.5 at 5.3 eV and 8.0 at 8.2 eV."]}, "run_times": {"this_property": ["HSE06 single point with band energies (14 atoms, 25 k-points, bands at 4 k-points, spin-polarised): 97 s on 16 vCPUs (Intel Xeon).", "r²SCAN single point with independent-particle optics, 2 runs (14 atoms, 196 k-points, spin-polarised): 2.1 min (1 k-point for the optics, 72 empty bands) and 21 min (94 empty bands, k·p interpolation between the k-points) on 4 vCPUs (Intel Xeon).", "Together these used 2.0 vCPU-hours."]}}